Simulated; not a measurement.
{"formula": "Pr5C2Cl9", "space_group": "P-1", "property": "electronic permittivity and Born charges", "method": {"name": "HSE06 perturbation theory, with the ions held, on the structure from r²SCAN", "program": "our DFT code", "known_error": "In our tests of HSE06 on 19 crystals without moments, the electronic permittivity was typically 2% from the measured one, and at worst 35% too low, but no tested crystal had 4f in the core."}, "notes": ["The indices and the reflectance, at normal incidence, hold well below the gap and above the vibrations, and the polarisability is by Clausius and Mossotti's relation. A single permittivity is a mean over directions, and the single index and the reflectance follow from the mean electronic permittivity. The principal indices are listed lowest first, and the birefringence is their spread.", "Tensors have x along a and y in the plane of a and b, and a Born tensor is that of the atom at its site's listed position, with a row for each direction of the field. An element's sites are numbered in the structure's order.", "The structure's stability wasn't tested in HSE06.", "The remaining notes are on the crystal's structure and ground state.", "Pr is calculated as trivalent, with its 4f electrons held in the core, so their moment and levels are left out. Its PAW file is pslibrary's, regenerated with an added f projector that was set by agreement with VASP.", "The gap of a halide in r²SCAN is typically 25 to 35% too narrow, by our tests."], "caution": "Some of these results are doubtful; see the notes after them.", "structure": {"cell": {"a": 8.578, "b": 8.668, "c": 12.06, "alpha": 84.41, "beta": 85.12, "gamma": 61.18}, "sites": [["Pr", "2i", 0.102, 0.2033, 0.5029], ["Pr", "2i", 0.1334, 0.7697, 0.7694], ["Pr", "2i", 0.2036, 0.1858, 0.9966], ["Pr", "2i", 0.2273, 0.429, 0.243], ["Pr", "2i", 0.3943, 0.9027, 0.2812], ["C", "2i", 0.1406, 0.1997, 0.3097], ["C", "2i", 0.1697, 0.1903, 0.1908], ["Cl", "1a", 0, 0, 0], ["Cl", "1f", 0.5, 0, 0.5], ["Cl", "2i", 0.0804, 0.8414, 0.2714], ["Cl", "2i", 0.1626, 0.3655, 0.7595], ["Cl", "2i", 0.1776, 0.5516, 0.0058], ["Cl", "2i", 0.2174, 0.8303, 0.5323], ["Cl", "2i", 0.2196, 0.46, 0.4777], ["Cl", "2i", 0.4007, 0.9053, 0.7766], ["Cl", "2i", 0.4573, 0.8274, 0.0524], ["Cl", "2i", 0.489, 0.4827, 0.7306]], "relaxed_in": "r²SCAN", "starting_structure": "a measured one from the Crystallography Open Database"}, "values": {"electronic_permittivity": 4.71, "refractive_index": 2.17, "principal_refractive_indices": [2.082, 2.096, 2.323], "birefringence": 0.241, "reflectance_below_the_gap": 0.136, "electronic_polarisability_Å3_per_formula_unit": 51.5, "electronic_permittivity_tensor": [[4.37, 0.02, -0.09], [0.02, 4.38, 0.11], [-0.09, 0.11, 5.38]], "born_charges_e": [{"site": "Pr1", "mean": 3.48, "tensor": [[2.72, 0.24, -0.37], [0.11, 2.96, 0.21], [-0.43, 0.29, 4.76]]}, {"site": "Pr2", "mean": 3.38, "tensor": [[4.44, -0.14, -0.17], [-0.27, 3.06, -0.25], [-0.14, -0.11, 2.65]]}, {"site": "Pr3", "mean": 3.66, "tensor": [[2.79, -0.18, -0.23], [-0.31, 2.99, 0.11], [-0.36, 0.19, 5.19]]}, {"site": "Pr4", "mean": 3.22, "tensor": [[3.53, 0.62, 0.2], [0.7, 3.73, 0.04], [0.14, 0.21, 2.4]]}, {"site": "Pr5", "mean": 3.23, "tensor": [[3.23, -0.28, -0.22], [-0.28, 3.92, 0.05], [-0.3, 0.33, 2.54]]}, {"site": "C1", "mean": -2.12, "tensor": [[-1.96, -0.11, 0.1], [-0.16, -1.74, -0.05], [0.03, -0.33, -2.65]]}, {"site": "C2", "mean": -2.26, "tensor": [[-1.81, 0.07, 0.04], [-0.01, -1.86, -0.02], [0.21, -0.24, -3.11]]}, {"site": "Cl1", "mean": -1.45, "tensor": [[-1.77, -0.88, -0.24], [-0.77, -1.34, -0.38], [-0.57, -0.73, -1.26]]}, {"site": "Cl2", "mean": -1.45, "tensor": [[-2.01, 0.44, -0.52], [0.53, -0.87, 0.03], [-0.86, 0.06, -1.48]]}, {"site": "Cl3", "mean": -1.45, "tensor": [[-1.35, -0.45, 0.19], [-0.3, -1.79, 0.06], [0.31, 0.08, -1.21]]}, {"site": "Cl4", "mean": -1.54, "tensor": [[-1.32, 0.3, -0.04], [0.52, -1.64, 0.05], [-0.1, 0.12, -1.66]]}, {"site": "Cl5", "mean": -1.39, "tensor": [[-0.77, 0.1, 0.01], [0.21, -1.58, 0.59], [-0.12, 0.71, -1.83]]}, {"site": "Cl6", "mean": -1.34, "tensor": [[-1.31, -0.46, 0.49], [-0.35, -1.08, 0.29], [0.61, 0.45, -1.62]]}, {"site": "Cl7", "mean": -1.21, "tensor": [[-0.8, -0.08, -0.1], [-0.04, -1.59, -0.27], [0.04, -0.67, -1.24]]}, {"site": "Cl8", "mean": -1.49, "tensor": [[-2.27, -0.15, 0.17], [0.03, -1.21, -0.14], [0.15, -0.21, -0.98]]}, {"site": "Cl9", "mean": -1.23, "tensor": [[-1.27, 0.37, 0.27], [0.42, -1.09, -0.28], [0.68, -0.37, -1.33]]}, {"site": "Cl10", "mean": -1.5, "tensor": [[-1.96, 0.38, 0.04], [-0.15, -1.99, -0.22], [0, -0.1, -0.55]]}]}, "ground_state": {"method": "r²SCAN", "program": "our DFT code", "energy_above_hull_meV_per_atom": 0, "magnetic_order_without_4f_moments": "none"}, "notes_on_the_results": {"notes": ["The field's k-mesh was a little too coarse. So HSE06's response is corrected by two thirds of the change that r²SCAN shows from that mesh to a converged one, since HSE06's electronic permittivity changed by about that share in our tests. Uncorrected, the mean electronic permittivity is 4.65."]}, "run_times": {"this_property": ["Our DFT code, HSE06 single point (32 atoms, 8 k-points): 5.4 min on 16 vCPUs (AMD EPYC).", "Our DFT code, HSE06 DFPT permittivity and Born charges with their ground state (32 atoms, 8 k-points): 19 min on 32 vCPUs (AMD EPYC).", "Our DFT code, r²SCAN DFPT permittivity and Born charges with their ground state, 2 runs (32 atoms): 4.0 min (8 k-points) and 6.7 min (24 k-points, 144-point k-mesh for the field's response in a reduced basis) on 16 vCPUs.", "Together these used 14 vCPU-hours."]}}